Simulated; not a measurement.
{"formula": "ScTaO4", "space_group": "Pnc2", "property": "surface energy and band edges", "of": {"face": "(0 0 1)", "terminations": ["2 O, with Sc at 0.36 Å beneath it as cut", "2 O, with Ta at 0.39 Å beneath it as cut"]}, "method": {"name": "r²SCAN on a slab", "program": "dft"}, "notes": ["The cut breaks 8.1 Sc–O (2.14 Å) and 8.1 Ta–O (2.16 Å) bonds per nm², for the two new faces together.", "The slab's two sides differ, so its energy and stress are their means, and any pair of numbers is in the order of the terminations.", "The slab is bare and stoichiometric. A learned potential (PET-OMat) chose its cut.", "The values leave out spin–orbit coupling.", "The remaining notes are on the crystal's structure and ground state.", "In a wide-gap oxide of Ti, V, Nb, Ta, Mo or W, the gap in r²SCAN is typically 0 to 15% below the measured edge of absorption, by our tests."], "caution": "Some of these results are doubtful; see the notes after them.", "values": {"mean_surface_energy_J_per_m2": null, "ionisation_energy_eV": null, "electron_affinity_eV": null}, "structure": {"cell": {"a": 5.141, "b": 4.781, "c": 5.686}, "sites": [["Sc", "2a", 0, 0, 0], ["Ta", "2b", 0.5, 0, 0.354], ["O", "4c", 0.1862, 0.212, 0.2857], ["O", "4c", 0.342, 0.738, 0.5638]], "relaxed_in": "r²SCAN", "starting_structure": "a calculated one from the Alexandria database", "slab": {"atoms": 36, "thickness_A": 17.1, "surface_cell": {"a": 4.78, "b": 5.14, "gamma": 90.0}}}, "ground_state": {"method": "r²SCAN", "program": "dft", "energy_above_hull_meV_per_atom": 17, "magnetic_order": "none"}, "notes_on_the_results": {"notes": ["As cut, the slab has an electric field inside, from a polar cut or from charge that passes between its sides, and it wasn't relaxed. Another termination of this face needn't have one. Such a field tilts a slab's levels, and makes its energy depend on its thickness. So its figures are unreliable, and none is given as a value.", "The remaining notes are on the crystal's structure and ground state.", "The crystal lies 17 meV per atom above another structure of this formula, one from the Materials Project in space group P2/c."], "on_the_method": {"known_error": "None applies, since it gives no value."}}, "run_times": {"this_property": ["The learned potential PET-OMat, first guess at the structure, which DFT may not use (12 atoms): 8 s on 4 vCPUs (AMD EPYC).", "The learned potential PET-OMat, screening and relaxations of candidate slabs, 5 runs (at most 128 atoms): from 88 s (1 face) to 9.3 min (13 faces) on 16 vCPUs, summing to 20 min.", "r²SCAN single point, 10 runs: from 12 s (36 atoms, 16 k-points, cell with vacuum) to 2.4 min (60 atoms, 96 k-points, cell with vacuum) on 16 vCPUs (AMD EPYC), summing to 6.1 min.", "r²SCAN single point, 7 runs: from 10 s (12 atoms, 100 k-points) to 30 s (36 atoms, 9 k-points, cell with vacuum) on 4 vCPUs (AMD EPYC), summing to 1.9 min.", "r²SCAN relaxation in a fixed cell, 4 runs (12 k-points, cell with vacuum): from 15 s (36 atoms, 5 steps) to 37 s (60 atoms, 9 steps) on 16 vCPUs (AMD EPYC), summing to 99 s.", "r²SCAN single point with band energies, 2 runs (60 atoms, 16 k-points, bands at 38 k-points, cell with vacuum): 52 to 53 s each on 16 vCPUs (AMD EPYC).", "r²SCAN single point with band energies, 2 runs (12 atoms, bands at 1 k-point): 7 s (36 k-points) and 8 s (54 k-points) on 4 vCPUs (AMD EPYC).", "HSE06 single point with band energies (12 atoms, 36 k-points, bands at 1 k-point): 12 s on 16 vCPUs (AMD EPYC).", "HSE06 single point, 2 runs (36 atoms, 9 k-points, cell with vacuum): 35 to 38 s each on 16 vCPUs (AMD EPYC).", "Together these used 8.4 vCPU-hours.", "These runs were for 6 cuts of its faces together."]}}